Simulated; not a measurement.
{"material": "amorphous Sc₀.₆Al₀.₄O₁.₅ on AlGaAs₂", "family": "amorphous insulators on silicon, germanium and other cubic channels", "design": {"channel": "AlGaAs2", "host": "Sc", "guest": "Al", "share": 0.4, "nitrogen": 0}, "what": "one cell of amorphous Sc₀.₆Al₀.₄O₁.₅", "formula": "Al18Sc28O69", "method": "Quenched from the melt with the learned potential PET-MAD, which also gave the vibrations, and relaxed with its cell in r²SCAN (our DFT code). The gap with vibrations is from one snapshot, so its difference from the gap at rest is noisy. A gap is at Γ. It passes over one filled level for every 20 anions, and up to as many empty ones that are spread over fewer than ten atoms. The number of empty levels that are passed over is 2 in r²SCAN, 1 in HSE06, and in dielectric-dependent PBE0 1 at rest and 0 in the snapshot. So those four gaps may not all end on the same level. With no empty level passed over in each, and the same filled ones, the gaps would be 4.40, 5.71, 6.73 and 6.26 eV. Our DFT code is version 0.2.0, and VASP is version 6.6.1, in our patched build r10. PET-MAD gives forces in two ways, as the gradient of its energy and by a quicker direct prediction, which needn't agree with it. This cell was quenched with the gradient, and the glasses in the method's own check against measurements with the direct forces. The optical permittivity is from r²SCAN in VASP.", "check_against_measurements": {"summary": "This method failed its check, against internal photoemission from one group on 12 channels and photoemission from seven groups on silicon. Between channels, a change in the insulator's conduction edge over the channel's valence edge was 0.68 eV off (root mean square), where 0.5 was allowed and predicting no change gives 0.70. A change of insulator was 0.69 eV off for electrons, against 0.64, and 0.87 for holes, against 0.92. Without silica, both were about twice as far off as predicting no change. Against internal photoemission, the conduction edges of insulators other than silica lay 0.5 eV too low on silicon, on average, and 0.5 eV too high on germanium. Barriers for holes were 0.7 eV too high on average, and Al₂O₃'s and HfO₂'s on silicon 0.9 to 2.3 eV too high. Nine of the alloy channels weren't compared, SiGe among them. The channel's gap, which the barrier for electrons subtracts, is unchecked, as are the density, the permittivity and the bonds.", "properties": {}}, "caveats": ["By our own rule, a cell is partly crystallised if its cations' strongest Bragg peak is over half a perfect crystal's. Glassy ones have 0.15 to 0.4 of it, and some lie between.", "The hybrid's gaps of these glasses can miss those of real films by about 2 eV either way. Silica's is 9.9 eV against a measured 8.9 (Afanas'ev and Stesmans, 2000)."], "quench_ps": 14.1, "partly_crystallised": false, "density_g_cm3": 3.472, "optical_permittivity_zz": 3.651, "gap_ev": {"r2scan": 4.568, "hse06": 5.779, "dielectric_dependent_pbe0": 6.777, "dielectric_dependent_pbe0_with_vibrations": 6.263}, "cations": {"Al": {"anions_around": 4.444, "median_bond_angstrom": 1.798}, "Sc": {"anions_around": 6.036, "median_bond_angstrom": 2.127}}, "largest_force_left_ev_angstrom": 0.027, "structure_from_learned_potential": {"lattice_angstrom": [[11.12, 0.0, 0.0], [0.0, 11.12, 0.0], [0.0, 0.0, 11.12]], "sites_fractional": [["O", 0.8636, 0.2601, 0.3585], ["O", 0.9093, 0.8496, 0.6429], ["O", 0.9451, 0.6203, 0.5357], ["O", 0.5027, 0.4863, 0.6097], ["Al", 0.3279, 0.3538, 0.1393], ["O", 0.0641, 0.1576, 0.5635], ["O", 0.2556, 0.7992, 0.7922], ["Al", 0.2104, 0.7646, 0.4019], ["Sc", 0.4152, 0.9095, 0.3389], ["Al", 0.4769, 0.7581, 0.0348], ["O", 0.0577, 0.7208, 0.0669], ["Al", 0.4191, 0.1086, 0.6087], ["Sc", 0.193, 0.9455, 0.8677], ["O", 0.6553, 0.7681, 0.8411], ["Al", 0.9834, 0.0044, 0.6088], ["O", 0.5016, 0.8366, 0.1751], ["Al", 0.8805, 0.1409, 0.9553], ["Sc", 0.5177, 0.6415, 0.4636], ["Sc", 0.7955, 0.3896, 0.8359], ["Al", 0.5289, 0.8737, 0.7715], ["O", 0.1582, 0.3456, 0.7756], ["O", 0.8987, 0.5531, 0.0579], ["O", 0.8098, 0.7633, 0.1316], ["O", 0.462, 0.5114, 0.3476], ["Sc", 0.1516, 0.1744, 0.731], ["Sc", 0.1825, 0.0785, 0.4414], ["O", 0.7355, 0.1638, 0.8838], ["O", 0.5779, 0.8629, 0.4151], ["O", 0.8377, 0.3027, 0.0117], ["O", 0.4974, 0.1631, 0.9948], ["O", 0.0335, 0.1852, 0.9194], ["Al", 0.0141, 0.7235, 0.6321], ["O", 0.2366, 0.44, 0.4751], ["Sc", 0.2102, 0.6428, 0.1373], ["Sc", 0.9076, 0.2648, 0.5352], ["O", 0.8945, 0.7477, 0.9104], ["Sc", 0.9341, 0.8795, 0.0446], ["Sc", 0.0942, 0.3628, 0.9502], ["O", 0.5497, 0.1901, 0.643], ["O", 0.849, 0.0909, 0.6117], ["O", 0.6835, 0.194, 0.2036], ["O", 0.365, 0.7283, 0.443], ["O", 0.1592, 0.0717, 0.2588], ["O", 0.461, 0.4127, 0.0775], ["Al", 0.3248, 0.4379, 0.3498], ["Sc", 0.3237, 0.3958, 0.6623], ["O", 0.7907, 0.9889, 0.3353], ["O", 0.4539, 0.5766, 0.8515], ["O", 0.0438, 0.6438, 0.7677], ["O", 0.1206, 0.6563, 0.3184], ["Sc", 0.3178, 0.8179, 0.6188], ["Sc", 0.0921, 0.1556, 0.1058], ["Sc", 0.2778, 0.6329, 0.8521], ["Sc", 0.5289, 0.0035, 0.0779], ["O", 0.8828, 0.983, 0.9028], ["Sc", 0.7947, 0.5927, 0.4387], ["O", 0.7042, 0.4131, 0.1986], ["O", 0.5869, 0.6441, 0.0602], ["O", 0.2557, 0.8249, 0.2466], ["O", 0.3331, 0.6986, 0.0267], ["Al", 0.074, 0.4796, 0.7213], ["Al", 0.3648, 0.2082, 0.9222], ["O", 0.6299, 0.3923, 0.9126], ["Al", 0.7124, 0.3077, 0.3267], ["O", 0.6971, 0.9699, 0.1158], ["O", 0.3946, 0.3382, 0.8358], ["O", 0.0923, 0.9939, 0.7282], ["O", 0.0021, 0.8718, 0.2305], ["O", 0.2583, 0.9177, 0.459], ["O", 0.2767, 0.0998, 0.8527], ["O", 0.9245, 0.5222, 0.3114], ["O", 0.1501, 0.7395, 0.5521], ["O", 0.4785, 0.7498, 0.6743], ["Sc", 0.7465, 0.655, 0.9722], ["Sc", 0.7121, 0.8528, 0.5286], ["Sc", 0.5714, 0.53, 0.2024], ["Sc", 0.6529, 0.2669, 0.0355], ["O", 0.6637, 0.9423, 0.6946], ["O", 0.6469, 0.6474, 0.3195], ["Al", 0.7809, 0.0739, 0.2044], ["Sc", 0.6805, 0.8239, 0.2497], ["O", 0.4171, 0.9685, 0.6827], ["Al", 0.1486, 0.9252, 0.1942], ["O", 0.0114, 0.408, 0.5876], ["Al", 0.4826, 0.4397, 0.9202], ["O", 0.3926, 0.0918, 0.4505], ["O", 0.0258, 0.9619, 0.4601], ["O", 0.258, 0.4794, 0.208], ["Al", 0.0031, 0.6168, 0.9327], ["Sc", 0.9482, 0.6764, 0.2136], ["O", 0.2569, 0.2603, 0.0346], ["Al", 0.4601, 0.1786, 0.3364], ["O", 0.4815, 0.8868, 0.9333], ["O", 0.4572, 0.058, 0.235], ["Sc", 0.7051, 0.1306, 0.7123], ["O", 0.297, 0.2096, 0.627], ["O", 0.7459, 0.5582, 0.8138], ["O", 0.0516, 0.3259, 0.1301], ["O", 0.9702, 0.4543, 0.85], ["Sc", 0.5931, 0.6174, 0.7322], ["O", 0.5783, 0.2585, 0.4026], ["O", 0.6805, 0.6791, 0.5654], ["O", 0.1249, 0.9631, 0.0412], ["Sc", 0.8919, 0.4019, 0.1621], ["Sc", 0.8088, 0.8617, 0.7975], ["Al", 0.9216, 0.9072, 0.3607], ["O", 0.3581, 0.2906, 0.2839], ["O", 0.7641, 0.3092, 0.6686], ["O", 0.8342, 0.7761, 0.3861], ["Sc", 0.0664, 0.5216, 0.4443], ["O", 0.2325, 0.5388, 0.7027], ["O", 0.9127, 0.0867, 0.112], ["O", 0.7253, 0.4269, 0.4507], ["O", 0.1558, 0.5423, 0.9677], ["Sc", 0.6107, 0.3488, 0.5638]]}, "structure_after_r2scan": {"lattice_angstrom": [[11.184, -0.078, -0.271], [-0.078, 11.268, -0.188], [-0.271, -0.188, 10.82]], "sites_fractional": [["O", 0.8662, 0.2677, 0.3388], ["O", 0.9149, 0.8435, 0.6482], ["O", 0.9485, 0.6179, 0.5494], ["O", 0.4994, 0.46, 0.6248], ["Al", 0.3281, 0.3651, 0.1394], ["O", 0.0291, 0.1593, 0.5835], ["O", 0.2584, 0.7986, 0.7888], ["Al", 0.2096, 0.7748, 0.396], ["Sc", 0.4157, 0.9186, 0.3366], ["Al", 0.478, 0.7583, 0.0328], ["O", 0.0582, 0.7228, 0.0627], ["Al", 0.4141, 0.1028, 0.6111], ["Sc", 0.1998, 0.9441, 0.8696], ["O", 0.6502, 0.7601, 0.8448], ["Al", 0.9717, 0.0019, 0.6138], ["O", 0.5031, 0.8426, 0.1759], ["Al", 0.8787, 0.135, 0.9549], ["Sc", 0.5298, 0.681, 0.4531], ["Sc", 0.7938, 0.3885, 0.8379], ["Al", 0.5297, 0.8664, 0.7712], ["O", 0.1492, 0.3439, 0.782], ["O", 0.9011, 0.5504, 0.0607], ["O", 0.8143, 0.7647, 0.1264], ["O", 0.4756, 0.5244, 0.3571], ["Sc", 0.1387, 0.1722, 0.7432], ["Sc", 0.1753, 0.081, 0.4614], ["O", 0.7298, 0.1531, 0.8873], ["O", 0.5829, 0.863, 0.414], ["O", 0.8418, 0.3038, 0.0086], ["O", 0.4968, 0.166, 0.994], ["O", 0.0281, 0.1845, 0.9188], ["Al", 0.0237, 0.727, 0.6409], ["O", 0.2449, 0.4431, 0.4748], ["Sc", 0.2121, 0.6474, 0.137], ["Sc", 0.9031, 0.2869, 0.5267], ["O", 0.8908, 0.738, 0.904], ["Sc", 0.9387, 0.8756, 0.0402], ["Sc", 0.0833, 0.3659, 0.956], ["O", 0.5459, 0.1869, 0.6459], ["O", 0.8183, 0.0427, 0.5919], ["O", 0.6808, 0.1857, 0.198], ["O", 0.3634, 0.7401, 0.4338], ["O", 0.1581, 0.0795, 0.2703], ["O", 0.4568, 0.4203, 0.074], ["Al", 0.3387, 0.4501, 0.356], ["Sc", 0.3205, 0.3909, 0.6555], ["O", 0.7945, 0.9836, 0.3316], ["O", 0.4491, 0.5766, 0.85], ["O", 0.0617, 0.647, 0.778], ["O", 0.122, 0.6616, 0.311], ["Sc", 0.3186, 0.8189, 0.6169], ["Sc", 0.0953, 0.1608, 0.1109], ["Sc", 0.2701, 0.6342, 0.8518], ["Sc", 0.5295, 0.0075, 0.0745], ["O", 0.8802, 0.9774, 0.8978], ["Sc", 0.7971, 0.595, 0.4471], ["O", 0.7012, 0.4085, 0.196], ["O", 0.5892, 0.6497, 0.0651], ["O", 0.2549, 0.8345, 0.2437], ["O", 0.3332, 0.7014, 0.0272], ["Al", 0.0753, 0.4775, 0.7226], ["Al", 0.3619, 0.2126, 0.9257], ["O", 0.6273, 0.3914, 0.9123], ["Al", 0.7104, 0.3057, 0.3217], ["O", 0.6967, 0.965, 0.1098], ["O", 0.3894, 0.3332, 0.8318], ["O", 0.0907, 0.9907, 0.7311], ["O", 0.0076, 0.8753, 0.2299], ["O", 0.2535, 0.9239, 0.4666], ["O", 0.275, 0.0998, 0.8557], ["O", 0.9286, 0.5273, 0.3179], ["O", 0.1505, 0.7317, 0.5452], ["O", 0.4766, 0.7445, 0.6638], ["Sc", 0.7447, 0.6517, 0.972], ["Sc", 0.7306, 0.8765, 0.5258], ["Sc", 0.5732, 0.5298, 0.2022], ["Sc", 0.6547, 0.2642, 0.0303], ["O", 0.6574, 0.9331, 0.7001], ["O", 0.6577, 0.6519, 0.3154], ["Al", 0.7831, 0.0719, 0.202], ["Sc", 0.6838, 0.8225, 0.2405], ["O", 0.4189, 0.9658, 0.6852], ["Al", 0.1492, 0.9356, 0.1975], ["O", 0.0204, 0.4121, 0.5756], ["Al", 0.4808, 0.4403, 0.9139], ["O", 0.403, 0.0879, 0.4467], ["O", 0.0279, 0.9629, 0.4675], ["O", 0.2683, 0.4912, 0.2119], ["Al", 0.0024, 0.6156, 0.9341], ["Sc", 0.9496, 0.674, 0.2125], ["O", 0.2532, 0.2656, 0.0353], ["Al", 0.4548, 0.1806, 0.3322], ["O", 0.4795, 0.8832, 0.9306], ["O", 0.444, 0.0613, 0.2244], ["Sc", 0.7001, 0.1167, 0.7084], ["O", 0.2769, 0.1865, 0.614], ["O", 0.7379, 0.5503, 0.8072], ["O", 0.0549, 0.3282, 0.1403], ["O", 0.9658, 0.4607, 0.8436], ["Sc", 0.5851, 0.6109, 0.7266], ["O", 0.5819, 0.2565, 0.399], ["O", 0.6851, 0.6879, 0.5678], ["O", 0.1247, 0.9685, 0.0407], ["Sc", 0.8949, 0.396, 0.1762], ["Sc", 0.8032, 0.8487, 0.7936], ["Al", 0.926, 0.9059, 0.3585], ["O", 0.3657, 0.3023, 0.2854], ["O", 0.7744, 0.2897, 0.6699], ["O", 0.8445, 0.776, 0.3869], ["Sc", 0.0789, 0.5404, 0.4512], ["O", 0.2297, 0.5292, 0.7004], ["O", 0.9135, 0.0887, 0.114], ["O", 0.7404, 0.4177, 0.4617], ["O", 0.1552, 0.5392, 0.9742], ["Sc", 0.6144, 0.3413, 0.5679]]}, "run_times": ["r²SCAN and HSE06 on the channel's crystal in our DFT code (8 atoms): 41 s on 16 vCPUs (AMD EPYC).", "melt and quench of the insulator on the channel with PET-MAD, 10 runs (245 atoms): 1,006 to 1,972 s each on 16 vCPUs (AMD EPYC).", "r²SCAN relaxation of the stack in our DFT code, 10 runs (245 atoms): 187 to 433 s each on 16 vCPUs (Intel Xeon).", "melt, quench and vibrations of the glass with PET-MAD, on its energy's gradient, 6 runs (115 atoms): 2,485 to 3,586 s each on 4 vCPUs (AMD EPYC, Intel Xeon).", "r²SCAN relaxation of the glass in our DFT code, 6 runs (115 atoms): 96 to 172 s each on 16 vCPUs (AMD EPYC, Intel Xeon).", "levels of the glass in our DFT code, once with HSE06 and twice with dielectric-dependent PBE0, 6 runs (115 atoms): 283 to 730 s each on 16 vCPUs (AMD EPYC, Intel Xeon)."]}